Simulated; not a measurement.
{"step": "BH2OC(CF3)(CHC(CF3)(O))* → BHOC(CF3)(CHC(CF3)(O))* + H*", "face": "Ir(111)", "about": "Part of a network of reactions for the thermal atomic layer deposition of Ir on itself. The slab was cut from the crystal at rev-vdW-DF2's lattice (a = 3.859 Å), and is 11.1 Å thick, with its lowest 67% of atoms held. In rev-vdW-DF2's tests of this slab with Cl, CO and an adatom, a finer k-mesh than the energies' moved an energy of adsorption by up to 0.02 eV (1.0%), a wider cell (where the site was the same) by 0.05 eV (2.3%), and more held layers by 0.06 eV (2.9%), where the percentages are of those energies' mean size.", "method": "Plane-wave PAW DFT in our DFT code. rev-vdW-DF2 made the structures and vibrations, from starts that learned potentials proposed, and r²SCAN+rVV10, optB88-vdW and RPBE are single points on those structures. optB88-vdW is close kin to rev-vdW-DF2, so their agreement shows little, and RPBE has no dispersion, so it binds large fragments too weakly. A star marks what is adsorbed. Each fragment is alone in its cell on a clean face, where a film that grows is crowded and rough. Energies are electronic, with no zero-point energy unless they say so. The slab is Ir150, with its lowest 100 atoms held, in a cell of 1.61 nm² by 30 Å, with a dipole correction. Its k-mesh is 2×2 shifted for structures and 3×3 shifted for energies, which are extrapolated from a Gaussian smearing of 0.2 eV. Each energy had a search for lower electronic states. rev-vdW-DF2's also tested for a magnet, and the other methods have spin only where it found one. Wavenumbers are with the slab held still, so by the reduced mass the stretch of a bond to one of its atoms is too low, by up to about half where that atom is much the lighter. Reactants and products are each at their lowest found, and apart, from runs that aren't among those timed here. Free molecules and solids were relaxed in rev-vdW-DF2 too, in cells and meshes of their own, and each method has one cutoff for them and the slab. Atoms count as bonded within 1.22 times the sum of their covalent radii plus 0.1 Å, and hollows of different stacking aren't told apart.", "search": "The learned potential PET-MAD began 18 scans and 40 guesses with the bonds half made, and refined the lowest, which it also tried at 24 other places. Another learned potential climbed from 32 copies of the lowest tops. A second search began from a low pose of BH2OC(CF3)(CHC(CF3)(O))* that DFT had relaxed, and DFT also tried pulling that apart. DFT tried 2 of the lowest paths, and a lower one may exist. Moves between sites and conformers are taken to be faster than the step. One calculator jumped between all these structures, which is the likely cause of any warning on its trajectory's energy.", "known_errors": ["Against 15 barriers of small molecules on Ru, Rh, Ir and NiAl, derived from measurements (three are those of functionals that match molecular beams, one of them RPBE), the mean absolute error was 0.41 eV (46% of the mean size) in rev-vdW-DF2, 0.50 (55%) in r²SCAN+rVV10, 0.35 (39%) in optB88-vdW and 0.16 (18%) in RPBE. On average rev-vdW-DF2 put the 7 from the gas 0.56 eV (77%) too low, the 5 splittings on the surface 0.29 eV (31%) too low and the 3 recombinations 0.28 eV (22%) too high. In rev-vdW-DF2, 29 differences between them of over 0.2 eV (0.87 on average) were 58% off, and 86% had the right sign. So rev-vdW-DF2 missed our pass mark (0.2 eV and 25%, with differences under 50% off and 85% right in sign). RPBE met it. Trends between faces are barely tested. No measured case had a halogen, a precursor or a large ligand, or was on Mo or a silicide.", "A random 162 steps were searched again on PET-MAD alone, about three times as hard and from another seed. In rev-vdW-DF2 its top was over 0.1 eV lower (about 14% of a typical barrier) in 24, and that much higher in 11. Only 10 of the lower ones were converged saddles that lead to the products, and those were at most 0.5 eV lower.", "As a test of the program alone, VASP made r²SCAN+rVV10 single points on the same structures for 1099 steps of smaller fragments without spin. Its barriers differed from our DFT code's by a mean 0.004 eV (0.6% of their mean size), and by at most 0.03."], "outcome": "In DFT a rough band between a minimum of the reactants and one of the products showed no saddle above both, so the top is the highest minimum on it.", "top_above_the_reactants_eV": {"rev-vdW-DF2": 0.0, "r²SCAN+rVV10": 0.0, "optB88-vdW": 0.0, "RPBE": 0.0, "range": "0.00 eV, of values near zero (0.00 eV without RPBE)"}, "top_above_the_free_molecule_eV": {"rev-vdW-DF2": -2.24, "r²SCAN+rVV10": -3.03, "optB88-vdW": -2.15, "RPBE": 0.03, "range": "3.06 eV, 164% of their mean size (0.88 eV without RPBE)", "signs": "too near zero to tell"}, "reaction_energy_eV": {"rev-vdW-DF2": -0.22, "r²SCAN+rVV10": -0.17, "optB88-vdW": -0.29, "RPBE": -0.29, "range": "0.12 eV, 49% of their mean size (0.12 eV without RPBE)", "signs": "agree"}, "rates": {"about": "By transition-state theory, at kT/h over the highest in free energy of the top and the two sides, with no tunnelling, diffusion or count of equivalent paths. Where two fragments meet, a constant is per site, and is to be multiplied by both coverages. The adsorbate's atoms vibrate harmonically on a rigid slab, with imaginary modes and those under 50 cm⁻¹ raised to that, which understates the entropy of what is loosely bound.", "°C": [200, 300, 400], "forward": {"rev-vdW-DF2_zero_point_change_to_the_top_eV": 0.0, "rev-vdW-DF2_prefactor_over_the_top_at_300_°C_per_s": "1.1e+13", "log10_rate_constant_per_s": {"rev-vdW-DF2": [12.9, 13.0, 13.1], "r²SCAN+rVV10": [12.9, 13.0, 13.0], "optB88-vdW": [12.9, 13.0, 13.1], "RPBE": [12.9, 13.0, 13.1], "range": [0.0, 0.0, 0.1], "range_without_RPBE": [0.0, 0.0, 0.1]}}, "backward": {"rev-vdW-DF2_zero_point_change_to_the_top_eV": -0.01, "rev-vdW-DF2_prefactor_over_the_top_at_300_°C_per_s": "4.8e+12", "log10_rate_constant_per_s": {"rev-vdW-DF2": [10.4, 10.9, 11.2], "r²SCAN+rVV10": [10.9, 11.3, 11.5], "optB88-vdW": [9.7, 10.3, 10.7], "RPBE": [9.7, 10.3, 10.7], "range": [1.2, 1.0, 0.8], "range_without_RPBE": [1.2, 1.0, 0.8]}}, "from_the_gas": {"about": "Of an ideal gas that is trapped at every collision, and then either leaves or takes this step, on 15 sites a nm².", "collisions_per_site_and_s_at_10_Pa": [5400.0, 4900.0, 4600.0], "log10_chance_per_collision": {"rev-vdW-DF2": [0.0, 0.0, 0.0], "r²SCAN+rVV10": [0.0, 0.0, 0.0], "optB88-vdW": [0.0, 0.0, 0.0], "RPBE": [-5.9, -5.8, -5.8], "range": [5.9, 5.8, 5.8], "range_without_RPBE": [0.0, 0.0, 0.0]}}}, "in_rev-vdW-DF2": {"apart": {"BH2OC(CF3)(CHC(CF3)(O))*": "B to 2 Ir; H to 1 Ir; O to 1 Ir (×2); C to 1 Ir (×3)", "BHOC(CF3)(CHC(CF3)(O))*": "B to 1 Ir; C to 1 Ir (×3); O to 1 Ir", "H*": "H to 1 Ir"}, "along_the_path": {"before": {"eV_against_the_top_on_the_structures_mesh": 0.0, "parting_B1–H3_Å": 1.58, "bonded": "B to 2 Ir; H to 1 Ir; O to 1 Ir (×2); C to 1 Ir (×3)"}, "top": {"eV_against_the_top_on_the_structures_mesh": 0.0, "parting_B1–H3_Å": 1.58, "bonded": "B to 2 Ir; H to 1 Ir; O to 1 Ir (×2); C to 1 Ir (×3)"}, "after": {"eV_against_the_top_on_the_structures_mesh": -0.01, "parting_B1–H3_Å": 2.16, "bonded": "B to 2 Ir; H to 1 Ir; O to 1 Ir (×2); C to 1 Ir (×3)"}}, "at_the_top": {"bonds_to_the_slab_Å": {"B1–Ir(s)": [2.14, 2.35], "H3–Ir(s)": [1.66], "O4–Ir(s)": [2.18], "C5–Ir(s)": [2.13], "C6–Ir(s)": [2.16], "C8–Ir(s)": [2.29], "O9–Ir(s)": [2.04]}, "own_bonds_Å": {"B1–H2": 1.21, "B1–O4": 1.49, "O4–C5": 1.49, "C5–C6": 1.5, "C6–C8": 1.44, "C8–O9": 1.33, "C8–C10": 1.54, "C10–F11": 1.35, "C10–F12": 1.35, "C10–F13": 1.35, "C5–C14": 1.54, "C14–F15": 1.36, "C14–F16": 1.35, "C14–F17": 1.34}, "bader_charge_e": -0.69, "bader_charges_e": {"B1": 1.4, "O4": -1.14, "C5": 0.3, "C6": -0.07, "C8": 0.61, "O9": -0.97, "C10": 1.76, "F11": -0.63, "F12": -0.61, "F13": -0.64, "C14": 1.76, "F15": -0.61, "F16": -0.64, "F17": -0.63}, "work_function_eV": {"clean": 5.75, "with_it": 5.87}, "d_band_centre_of_the_bonded_atoms_when_clean_eV": -2.13, "largest_move_of_a_slab_atom_Å": 0.23, "wavenumbers_cm-1": "49 58 62 69 76 87 131 155 192 202 241 246 297 305 353 381 393 426 448 468 484 491 500 512 530 545 573 609 655 674 693 743 765 806 862 876 919 979 1003 1069 1081 1085 1108 1132 1185 1197 1277 1392 1902 2507 3036", "structure_Å": "B1 0.00 0.00 1.79; H2 0.54 -0.48 2.75; H3 1.02 1.20 1.80; O4 -1.35 0.59 2.03; C5 -2.55 -0.29 2.06; C6 -3.64 0.73 2.22; H7 -3.33 1.62 2.76; C8 -5.05 0.44 2.24; O9 -5.60 -0.76 2.06; C10 -5.89 1.32 3.18; F11 -7.20 1.30 2.86; F12 -5.78 0.83 4.44; F13 -5.48 2.61 3.21; C14 -2.43 -1.25 3.26; F15 -2.18 -0.54 4.39; F16 -1.42 -2.14 3.13; F17 -3.57 -1.94 3.45; Ir(s) -0.12 -1.19 0.02; Ir(s) 1.16 1.21 0.15; Ir(s) -1.56 1.27 -0.03; Ir(s) -2.85 -1.14 0.13; Ir(s) -4.32 1.24 0.23; Ir(s) -5.66 -1.15 0.06"}}, "notes": ["Whatever has over nine atoms other than H is in a wider cell than the rest. Each energy is taken against its own cell's clean slab.", "Another path has a saddle in rev-vdW-DF2, at +0.58 eV from this top.", "No barrier was sought between the gas and its adsorbed state."], "run_times": ["a search for a fragment's poses with the learned potential PET-MAD (167 atoms): 1,906 s on 16 vCPUs (AMD EPYC).", "a search for a step's saddles with the learned potential PET-MAD, 2 runs (167 atoms): 2,627 to 4,253 s each on 16 vCPUs (Intel Xeon).", "rev-vdW-DF2 search for a saddle and its ends in our DFT code, with the learned potential PET-MAD choosing the steps, 3 runs (167 atoms): 834 to 13,044 s each on 16 vCPUs (AMD EPYC, Intel Xeon).", "rev-vdW-DF2 relaxation of a slab in our DFT code (150 atoms): 177 s on 16 vCPUs (AMD EPYC).", "a run of our DFT code that needed more memory, 2 runs (150 to 167 atoms): 260 to 402 s each on 16 vCPUs (AMD EPYC, Intel Xeon).", "rev-vdW-DF2 single point on a slab in our DFT code, with a search for lower electronic states, 2 runs (150 to 167 atoms): 895 to 962 s each on 32 vCPUs (AMD EPYC).", "r²SCAN+rVV10 single point on a slab in our DFT code, with a search for lower electronic states, 2 runs (150 to 167 atoms): 475 to 752 s each on 16 vCPUs (AMD EPYC).", "optB88-vdW single point on a slab in our DFT code, with a search for lower electronic states, 2 runs (150 to 167 atoms): 189 to 270 s each on 16 vCPUs (AMD EPYC).", "RPBE single point on a slab in our DFT code, with a search for lower electronic states, 2 runs (150 to 167 atoms): 123 to 186 s each on 16 vCPUs (AMD EPYC).", "rev-vdW-DF2 single point on a slab in our DFT code, with a search for lower electronic states (150 atoms): 111 s on 16 vCPUs (AMD EPYC).", "searches for saddles and their ends with a learned potential, and not DFT (167 atoms): 14 s on one shared H100.", "rev-vdW-DF2 force constants of an adsorbate by finite differences in our DFT code, 3 runs (167 atoms): 4,315 to 9,665 s each on 16 vCPUs (AMD EPYC, Intel Xeon)."]}